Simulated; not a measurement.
{"formula": "C14H15N3O4", "space_group": "P-1", "property": "relaxed structure and formation energy", "method": {"name": "r²SCAN+rVV10", "program": "dft", "known_error": "On molecular and organic crystals with hydrogen in our tests, none with a Hubbard U, it put 14 formation energies 0.1 eV per atom below their measured enthalpies, and made volumes 5% too small, on average. Its competing phases and elements may have used any of our builds. Put on one zero, their energies agreed within 0.13 meV per atom in nine of ten, but about one magnetic run in fifty ended in another state."}, "notes": ["The hull is built from a list of measured and predicted phases of these elements, in the same method. Most of those were relaxed by a learned potential and then loosely by DFT, which in a few left the potential's cell as it was.", "The formation energy leaves out zero-point energy, which matters with so much hydrogen, and in our tests those of compounds rich in N–H bonds lay 0.06 to 0.19 eV per atom below their measured enthalpies.", "The cohesive energy is relative to free atoms, and not to free molecules.", "An organic compound can lie far above the hull and still keep, since its bonds change only over high barriers.", "The groups are judged by their atoms' distances, and leave out bonds to metals.", "A label such as C1 counts that element's sites, in the structure's order.", "The formation energy is relative to graphite, H₂ molecules, O₂ molecules and N₂ molecules.", "Our list of phases has no other structure of this formula, so none was compared."], "caution": "Some of these results are doubtful; see the notes after them.", "values": {"formation_energy_eV_per_atom": -0.234, "energy_above_hull_meV_per_atom": 230, "cohesive_energy_eV_per_atom": 4.92, "band_gap_eV": 1.95, "gap_is_direct": false, "least_direct_gap_eV": 1.96, "density_g_per_cm3": 1.51, "volume_Å3_per_atom": 8.81, "magnetic_order": "none", "covalent_groups_of_non_metals_per_formula_unit": {"C14H13N3O3": 1, "H2O": 1}, "dimensions_of_bonding": 0, "is_polar": false, "nearest_neighbours_Å": {"H–O": 0.98, "H–N": 1.03, "C–H": 1.08, "C–O": 1.24, "C–N": 1.3, "C–C": 1.37}, "neighbours": {"C1 and C7": "1 O at 1.34 Å and 2 C at 1.39 to 1.42 Å", "C2 and C3": "3 C at 1.39 to 1.48 Å", "C4, C6 and C8": "1 H at 1.08 to 1.09 Å, 1 N at 1.30 to 1.34 Å and 1 C at 1.38 to 1.43 Å (N–C–C 121 to 124°)", "C5": "1 O at 1.24 Å, 1 N at 1.35 Å and 1 C at 1.48 Å", "C9, C10, C11, C12 and C13": "1 H at 1.08 Å and 2 C at 1.37 to 1.41 Å (C–C–C 119 to 122°)", "C14": "3 H at 1.09 Å and 1 O at 1.43 Å", "H1, H3, H5, H6, H7, H8, H9, H10, H11, H13 and H14": "1 C at 1.08 to 1.09 Å", "H2": "1 N at 1.03 Å, facing 1 O at 1.85 Å (N–H···O 170°)", "H4": "1 O at 1.00 Å, facing 1 N at 1.70 Å (O–H···N 147°)", "H12": "1 O at 0.98 Å, facing 1 N at 1.88 Å (O–H···N 174°)", "H15": "1 O at 0.98 Å, facing 1 O at 1.76 Å (O–H···O 166°)", "O1": "2 C at 1.34 and 1.43 Å (118° apart)", "O2": "1 C at 1.24 Å", "O3": "1 H at 1.00 Å and 1 C at 1.34 Å", "O4": "2 H at 0.98 Å (105° apart)", "N1": "1 C at 1.30 Å and 1 N at 1.36 Å (C–N–N 117°)", "N2": "1 H at 1.03 Å, 1 C at 1.35 Å and 1 N at 1.36 Å (C–N–N 118°)", "N3": "2 C at 1.33 and 1.34 Å (117° apart)"}, "lowest_mixture_of_other_formulas": [{"formula": "NH3·H2O", "space_group": "Pbca", "share_of_atoms": 0.389, "formation_energy_eV_per_atom": -0.675}, {"formula": "C", "share_of_atoms": 0.375}, {"formula": "(NH4)2CO3·H2O", "space_group": "Pnma", "share_of_atoms": 0.236, "formation_energy_eV_per_atom": -0.855, "structure_is_from": "OQMD"}], "energy_above_that_mixture_meV_per_atom": 230}, "structure": {"cell": {"a": 6.38, "b": 7.826, "c": 13.534, "alpha": 79.65, "beta": 78.41, "gamma": 75.22}, "sites": [["C", "2i", 0.011, 0.1415, 0.0962], ["C", "2i", 0.0123, 0.0421, 0.3618], ["C", "2i", 0.0907, 0.1878, 0.8194], ["C", "2i", 0.088, 0.2776, 0.5552], ["C", "2i", 0.0917, 0.2047, 0.3129], ["C", "2i", 0.1472, 0.3523, 0.7715], ["C", "2i", 0.1301, 0.8251, 0.145], ["C", "2i", 0.1703, 0.882, 0.3714], ["C", "2i", 0.1794, 0.9887, 0.1021], ["C", "2i", 0.207, 0.9635, 0.6034], ["C", "2i", 0.2086, 0.868, 0.8672], ["C", "2i", 0.2564, 0.0304, 0.8272], ["C", "2i", 0.2566, 0.1263, 0.5609], ["C", "2i", 0.2649, 0.3234, 0.0263], ["H", "2i", 0.1261, 0.4059, 0.5239], ["H", "2i", 0.2289, 0.6331, 0.6819], ["H", "2i", 0.2543, 0.465, 0.0023], ["H", "2i", 0.2349, 0.5797, 0.1892], ["H", "2i", 0.3211, 0.3544, 0.7492], ["H", "2i", 0.3378, 0.8445, 0.6089], ["H", "2i", 0.3418, 0.8831, 0.3439], ["H", "2i", 0.3354, 0.7461, 0.87], ["H", "2i", 0.3496, 0.9929, 0.0753], ["H", "2i", 0.3446, 0.2497, 0.9625], ["H", "2i", 0.3559, 0.2763, 0.0899], ["H", "2i", 0.3555, 0.5295, 0.3798], ["H", "2i", 0.4258, 0.0367, 0.7977], ["H", "2i", 0.4242, 0.1381, 0.5332], ["H", "2i", 0.3948, 0.362, 0.325], ["O", "2i", 0.0434, 0.3054, 0.0582], ["O", "2i", 0.2911, 0.1988, 0.2885], ["O", "2i", 0.2979, 0.6821, 0.1523], ["O", "2i", 0.4698, 0.4275, 0.3566], ["N", "2i", 0.0048, 0.5058, 0.2465], ["N", "2i", 0.0625, 0.6434, 0.7042], ["N", "2i", 0.1237, 0.7251, 0.4117]], "relaxed_in": "r²SCAN+rVV10", "before_relaxation": {"source": "a measured one from the Crystallography Open Database", "space_group": "P-1", "cell": {"a": 6.452, "b": 7.884, "c": 14.128, "alpha": 80.11, "beta": 77.24, "gamma": 75.9}, "sites": [["C", "2i", 0.0096, 0.1311, 0.0988], ["C", "2i", 0.0165, 0.0396, 0.3608], ["C", "2i", 0.077, 0.1982, 0.8175], ["C", "2i", 0.0847, 0.2747, 0.5562], ["C", "2i", 0.0992, 0.2014, 0.3129], ["C", "2i", 0.1296, 0.3647, 0.7711], ["C", "2i", 0.1376, 0.8235, 0.1494], ["C", "2i", 0.1719, 0.8847, 0.3716], ["C", "2i", 0.1809, 0.9867, 0.1072], ["C", "2i", 0.1997, 0.9681, 0.6054], ["C", "2i", 0.205, 0.8867, 0.8674], ["C", "2i", 0.2452, 0.0496, 0.8275], ["C", "2i", 0.25, 0.128, 0.563], ["C", "2i", 0.2516, 0.3253, 0.0283], ["H", "2i", 0.1213, 0.3815, 0.5278], ["H", "2i", 0.201, 0.64, 0.6864], ["H", "2i", 0.246, 0.4473, 0.0037], ["H", "2i", 0.262, 0.589, 0.1907], ["H", "2i", 0.2745, 0.3742, 0.7552], ["H", "2i", 0.3092, 0.8675, 0.611], ["H", "2i", 0.3174, 0.8896, 0.3496], ["H", "2i", 0.3194, 0.7894, 0.8719], ["H", "2i", 0.3238, 0.9994, 0.0848], ["H", "2i", 0.3269, 0.2539, 0.9774], ["H", "2i", 0.3271, 0.2938, 0.0823], ["H", "2i", 0.387, 0.515, 0.372], ["H", "2i", 0.3886, 0.0617, 0.8064], ["H", "2i", 0.394, 0.1364, 0.5394], ["H", "2i", 0.409, 0.367, 0.322], ["O", "2i", 0.0351, 0.2967, 0.0603], ["O", "2i", 0.2952, 0.1972, 0.2907], ["O", "2i", 0.3113, 0.6891, 0.158], ["O", "2i", 0.4782, 0.426, 0.3552], ["N", "2i", 0.0189, 0.5003, 0.2485], ["N", "2i", 0.0519, 0.6505, 0.7046], ["N", "2i", 0.1252, 0.7278, 0.412]]}}, "measured": ["Measured at 150 K: a = 6.452 Å, b = 7.884 Å, c = 14.128 Å, α = 80.11°, β = 77.24° and γ = 75.90° (Acta Crystallographica E, 2007; COD 2213162). The relaxed volume is 6.0% smaller. In the measured cell, the relaxed fractional coordinates put every atom but H within 0.16 Å of its measured place, and every H within 0.34 Å. A measured place of H is often rough, above all where it was found with X-rays, which hardly see H and put it too near the atom that it is bonded to."], "notes_on_the_results": {"notes": ["DFT reaches this structure both by itself and after a learned potential has taken the relaxation's first steps. No distortion of lower symmetry was looked for, except any that an order of spins or orbitals brings, so the crystal may be unstable against one.", "Its volume ends 6% smaller than in the measured structure from which it began. The calculation leaves out thermal and zero-point expansion.", "The strongest bonds, judged by their lengths, form separate C₁₄H₁₃O₃N₃ and H₂O groups, and the shortest contact between those is H–O at 1.76 Å. Between atoms other than H it is O–O at 2.72 Å.", "No moments survive from a start with parallel spins.", "The band gap is indirect, from the zone-boundary point k = (0, 0.5, 0.5) to the zone-boundary point k = (0.5, 0.5, 0.5). The least direct gap lies at the zone-boundary point k = (0.5, 0.5, 0.5). Here k is in the reciprocal axes of the conventional cell.", "In our tests on crystals of molecules, so narrow a gap in r²SCAN+rVV10 was typically 25 to 40% narrower than HSE06's, which may itself be too narrow."]}, "run_times": {"relaxation_and_ground_state": ["The learned potential PET-MAD, first guess at the structure, which DFT may not use (72 atoms): 31 s on 4 vCPUs (Intel Xeon).", "r²SCAN+rVV10 single point, 2 runs (72 atoms, 18 k-points, spin-polarised): 31 to 33 s each on 16 vCPUs (Intel Xeon).", "r²SCAN+rVV10 relaxation, 5 runs (72 atoms): from 16 s (18 k-points, 2 steps) to 57 s (18 k-points, 15 steps) on 16 vCPUs (Intel Xeon), summing to 3.2 min.", "r²SCAN+rVV10 single point with band energies, 4 runs (72 atoms, 18 k-points): from 16 s (bands at 15 k-points) to 31 s (bands at 37 k-points) on 16 vCPUs (Intel Xeon), summing to 1.8 min.", "Together these used 98 vCPU-minutes."]}}